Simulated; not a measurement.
{"formula": "GaPO3Se", "space_group": "P1", "property": "Raman spectrum", "method": {"name": "harmonic modes at Γ, from force constants, Born charges and Raman tensors by perturbation theory in r²SCAN, with Placzek's formula for a powder's areas at 532 nm and 300 K, off resonance", "program": "The DFT code, with our own scripts for the modes, their symmetries and their areas", "known_error": "In our tests on 40 insulators, half of 110 measured Raman lines were met within 1.4%, and nine in ten within 7%; the line of largest area was the one that is measured strongest in 8 of 10 crystals (whose spectra we took from memory), and no efficiency was set against a measured one."}, "notes": ["Strongest means of largest area. Widths aren't calculated, and a narrow line may stand taller.", "Only a few kinds of bond are examined in naming a mode's motion, so it may also stretch others.", "Stability away from Γ wasn't calculated.", "The remaining notes are on the crystal's structure and ground state.", "The gap in r²SCAN is typically 20 to 30% too narrow, by our tests."], "values": {"lines_allowed_by_symmetry": 15, "strongest_line_cm-1": 251, "strongest_line_percent_of_area": 30, "strongest_line_efficiency_1e-9_per_cm_per_sr": 140, "total_efficiency_1e-9_per_cm_per_sr": 450, "lines": [{"frequency_cm-1": 69, "symmetry": "A", "area_percent_of_strongest": 57, "kinetic_energy_and_motion": "Se 61%, O 18%, Ga 16%"}, {"frequency_cm-1": 144, "symmetry": "A", "area_percent_of_strongest": 13, "kinetic_energy_and_motion": "O 81%; turns PO₃ groups"}, {"frequency_cm-1": 193, "symmetry": "A", "area_percent_of_strongest": 32, "kinetic_energy_and_motion": "Ga 48%, Se 27%, O 23%"}, {"frequency_cm-1": 251, "symmetry": "A", "area_percent_of_strongest": 100, "kinetic_energy_and_motion": "Se 34%, O 33%, Ga 32%"}, {"frequency_cm-1": 264, "symmetry": "A", "area_percent_of_strongest": 23, "kinetic_energy_and_motion": "O 58%, Ga 22%, Se 16%"}, {"frequency_cm-1": 283, "symmetry": "A", "area_percent_of_strongest": 13, "kinetic_energy_and_motion": "O 53%, Ga 18%, Se 16%"}, {"frequency_cm-1": 320, "symmetry": "A", "area_percent_of_strongest": 7, "kinetic_energy_and_motion": "O 54%, Ga 18%, P 16%"}, {"frequency_cm-1": 368, "symmetry": "A", "area_percent_of_strongest": 36, "kinetic_energy_and_motion": "O 51%, Ga 22%"}, {"frequency_cm-1": 439, "symmetry": "A", "area_percent_of_strongest": 29, "kinetic_energy_and_motion": "O 89%; bends PO₃ groups"}, {"frequency_cm-1": 509, "symmetry": "A", "area_percent_of_strongest": 1, "kinetic_energy_and_motion": "P 44%, O 43%"}, {"frequency_cm-1": 583, "symmetry": "A", "area_percent_of_strongest": 2, "kinetic_energy_and_motion": "O 47%, P 46%; bends PO₃ groups"}, {"frequency_cm-1": 599, "symmetry": "A", "area_percent_of_strongest": 2, "kinetic_energy_and_motion": "O 69%, P 23%; bends PO₃ groups"}, {"frequency_cm-1": 1003, "symmetry": "A", "area_percent_of_strongest": 6, "kinetic_energy_and_motion": "O 92%; stretches P–O symmetrically"}, {"frequency_cm-1": 1031, "symmetry": "A", "area_percent_of_strongest": 5, "kinetic_energy_and_motion": "O 64%, P 36%; stretches P–O antisymmetrically"}, {"frequency_cm-1": 1058, "symmetry": "A", "area_percent_of_strongest": 2, "kinetic_energy_and_motion": "O 61%, P 39%; stretches P–O antisymmetrically"}], "optical_modes_by_where_symmetry_allows_them": {"Raman and infrared": "15A"}, "mean_electronic_permittivity": 3.21}, "structure": {"cell": {"a": 4.867, "b": 5.015, "c": 5.562, "alpha": 112.66, "beta": 92.83, "gamma": 117.77}, "sites": [["Ga", "1a", 0, 0, 0], ["P", "1a", 0.7417, 0.4893, 0.2334], ["O", "1a", 0.4077, 0.2662, 0.2543], ["O", "1a", 0.7333, 0.7458, 0.1519], ["O", "1a", 0.8538, 0.2857, 0.0233], ["Se", "1a", 0.1256, 0.7389, 0.6113]], "relaxed_in": "r²SCAN", "starting_structure": "a calculated one from the Open Quantum Materials Database"}, "ground_state": {"method": "r²SCAN", "program": "dft", "energy_above_hull_meV_per_atom": 87, "magnetic_order": "none"}, "notes_on_the_results": {"notes": ["In the vibration at 251 cm⁻¹, with the largest move of an atom taken as 0.1 Å, the first-order changes of length include −0.01 to +0.02 Å for Ga–O (1.84 to 1.88 Å long, and changing most at 1.85), +0.02 Å for P–Se (2.21 Å long) and +0.11 Å for Ga–Se (2.34 Å long).", "For the three strongest lines, the sites with at least 15% of the kinetic energy are: Se (34%), Ga (32%) and O2 (19%) in the A line at 251 cm⁻¹; Se (61%) and Ga (16%) in the A line at 69 cm⁻¹; O2 (27%), Ga (22%) and O3 (16%) in the A line at 368 cm⁻¹. An element's sites are numbered in the structure's order.", "Polar modes are given at their transverse frequencies, with only the Raman area that is scattered within about 15 cm⁻¹ of those. Their longitudinal and oblique waves scatter at other frequencies, up to 1140 cm⁻¹, and are left out of the lines, the total and the shares."]}, "run_times": {"this_property": ["r²SCAN DFPT Γ-point phonons, permittivity and Born charges with their ground state (6 atoms, 80 k-points, further k-points of its own for the field's response): 14 s on 16 vCPUs (AMD EPYC).", "r²SCAN DFPT Raman tensors and χ⁽²⁾ with their ground state (6 atoms, 36 k-points, 5×5×5 k-mesh for the density and further k-points of its own for the field's response): 61 s on 16 vCPUs (Intel Xeon).", "Together these used 20 vCPU-minutes."]}}